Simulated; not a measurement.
{"formula": "Cu3O2(AsO4)", "space_group": "Cmc2_1", "property": "band gap", "method": {"name": "HSE06, without phonons or spin–orbit coupling", "program": "dft", "known_error": "In our tests on nine magnetic oxides of copper, HSE06's gap was always wider than the measured one, by 1.4 eV on average."}, "notes": ["HSE06's band edges were sought on its k-mesh, at points where the ground state's bands lie at or near their edges, and where its own levels pointed to a narrower gap. So a place that symmetry doesn't fix is usually taken from those bands, and is only rough.", "Excitations within a partly filled d shell can absorb light far below this gap.", "Coordinates of k are in the reciprocal axes of the conventional cell.", "The remaining notes are on the crystal's structure and ground state.", "r²SCAN can choose the wrong magnetic order, or give one to a crystal that really has none."], "caution": "The crystal's structure or ground state is in some doubt; see the notes after the results.", "structure": {"cell": {"a": 8.083, "b": 11.538, "c": 5.214}, "sites": [["Cu", "4a", 0, 0.0077, 0], ["Cu", "8b", 0.1875, 0.3745, 0.1351], ["As", "4a", 0, 0.3009, 0.5831], ["O", "4a", 0, 0.3249, 0.9054], ["O", "4a", 0, 0.421, 0.3827], ["O", "8b", 0.1552, 0.0153, 0.7479], ["O", "8b", 0.17, 0.2328, 0.4738]], "relaxed_in": "r²SCAN", "starting_structure": "a calculated one from the Alexandria database"}, "values": {"band_gap_eV": 2.52, "gap_type": "indirect", "valence_top_at": "Γ", "conduction_bottom_at": "zone-boundary point k = (0.5, 0.5, 0.5)", "least_direct_gap_eV": 2.73, "least_direct_gap_at": "near k = (0.35, 0.49, 0.37)", "sizes_of_the_largest_moments_within_atomic_spheres_μB": {"Cu": 0.76}}, "ground_state": {"method": "r²SCAN", "program": "dft", "energy_above_hull_meV_per_atom": 70, "band_gap_eV": 0.89, "magnetic_order": "antiferromagnetic", "kind_of_order_is_decided_in_this_method": false}, "notes_on_the_results": {"notes": ["The remaining notes are on the crystal's structure and ground state.", "The magnetic order is undecided, since the lowest states are too close to rank with confidence.", "The gap depends on the order: in r²SCAN and on the same k-points, another state, with a net moment of 2.0 μB per formula unit, has a gap that is 0.05 eV narrower."]}, "run_times": {"this_property": ["HSE06 single point with band energies (20 atoms, 36 k-points, bands at 8 k-points, spin-polarised): 1.7 min on 16 vCPUs (AMD EPYC)."]}}